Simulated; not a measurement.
{"series": "Pd in the voids of amorphous mononitrides", "what_changes": "the metal", "about": "These values are gathered from the members' own records, and the series may have further members that aren't given here. A pair of members is compared in the methods that have both. The methods disagree on it if two put it in opposite orders, each by more than any stated margin, and it's otherwise too close to tell if one is within that margin. Signs are counted likewise. A percentage is null where the mean size is within the margin. Agreement between methods doesn't show that they're right.", "quantities": [{"quantity": "the mean solution energy of an extra atom that was put into a void, against its element, in eV", "methods_and_checks": ["Plane-wave PAW DFT, on paths that a learned potential proposed, in cells of 100 to 120 atoms that learned potentials quenched. The other methods are single points on them, and PBEsol's and RPBE's are scaled to their own volumes. This missed its check. It rests on three loose measurements of Cu's activation energy, with a mark of 25% on average. The last probably includes the energy of solution, and our mean top over the element is 58% under it. We found no value that we could use for amorphous Ta–N, Ta–Si–N, Ti–Si–N, W–N or a carbide. In 32 scored cases in metallic glasses the same barrier was on average 53% off, and too low in all. So these single hops' barriers and rates shouldn't be taken for those of long-range diffusion. No solution energy was checked. Sites differ, so in nitrides and carbides a case's mean solution energy has a standard error of about 0.24 eV (34% of its typical size), and its mean barrier one of 0.23 eV (18%). In other hosts those are 0.16 eV (26%) and 0.18 eV (16%)."], "members": [{"member": "amorphous TiN", "note": "3 of 4 places gave a value. In 1 of 4 places it took a host atom's site. Its record has doubts on 2 of 4 places.", "PBEsol": -0.16, "RPBE": 0.25}, {"member": "amorphous VN"}, {"member": "amorphous NbN", "note": "In 3 of 6 places it took a host atom's site. Its record has doubts on 2 of 6 places.", "r²SCAN": 0.53, "PBEsol": 0.35, "RPBE": 0.7}, {"member": "amorphous MoN", "note": "Its record has doubts on 2 of 6 places.", "PBEsol": 0.55, "RPBE": 1.04}, {"member": "amorphous TaN", "note": "In 1 of 6 places it took a host atom's site. Its record has doubts on 2 of 6 places.", "r²SCAN": 0.27, "PBEsol": 0.07, "RPBE": 0.38}, {"member": "amorphous WN", "note": "Its record has doubts on 2 of 6 places.", "r²SCAN": 0.63, "PBEsol": 0.36, "RPBE": 0.83}]}, {"quantity": "the mean barrier of the lowest single hop that was found from where it came to rest, in eV", "methods_and_checks": ["Plane-wave PAW DFT, on paths that a learned potential proposed, in cells of 100 to 120 atoms that learned potentials quenched. The other methods are single points on them, and PBEsol's and RPBE's are scaled to their own volumes. This missed its check. It rests on three loose measurements of Cu's activation energy, with a mark of 25% on average. The last probably includes the energy of solution, and our mean top over the element is 58% under it. We found no value that we could use for amorphous Ta–N, Ta–Si–N, Ti–Si–N, W–N or a carbide. In 32 scored cases in metallic glasses the same barrier was on average 53% off, and too low in all. So these single hops' barriers and rates shouldn't be taken for those of long-range diffusion. No solution energy was checked. Sites differ, so in nitrides and carbides a case's mean solution energy has a standard error of about 0.24 eV (34% of its typical size), and its mean barrier one of 0.23 eV (18%). In other hosts those are 0.16 eV (26%) and 0.18 eV (16%)."]}, {"quantity": "the mean energy at that hop's top, against the guest's element, in eV", "methods_and_checks": ["Plane-wave PAW DFT, on paths that a learned potential proposed, in cells of 100 to 120 atoms that learned potentials quenched. The other methods are single points on them, and PBEsol's and RPBE's are scaled to their own volumes. This missed its check. It rests on three loose measurements of Cu's activation energy, with a mark of 25% on average. The last probably includes the energy of solution, and our mean top over the element is 58% under it. We found no value that we could use for amorphous Ta–N, Ta–Si–N, Ti–Si–N, W–N or a carbide. In 32 scored cases in metallic glasses the same barrier was on average 53% off, and too low in all. So these single hops' barriers and rates shouldn't be taken for those of long-range diffusion. No solution energy was checked. Sites differ, so in nitrides and carbides a case's mean solution energy has a standard error of about 0.24 eV (34% of its typical size), and its mean barrier one of 0.23 eV (18%). In other hosts those are 0.16 eV (26%) and 0.18 eV (16%)."], "members": [{"member": "amorphous TiN", "note": "3 of 4 places gave a value. In 1 of 4 places it took a host atom's site. Its record has doubts on 2 of 4 places.", "r²SCAN": 2.25, "PBEsol": 2.11, "RPBE": 2.23}, {"member": "amorphous VN"}, {"member": "amorphous NbN", "note": "In 3 of 6 places it took a host atom's site. Its record has doubts on 2 of 6 places.", "r²SCAN": 2.76, "PBEsol": 2.68, "RPBE": 2.66}, {"member": "amorphous MoN", "note": "Its record has doubts on 2 of 6 places.", "r²SCAN": 2.16, "PBEsol": 1.94, "RPBE": 2.23}, {"member": "amorphous TaN", "note": "In 1 of 6 places it took a host atom's site. Its record has doubts on 2 of 6 places.", "r²SCAN": 2.46, "PBEsol": 2.26, "RPBE": 2.41}, {"member": "amorphous WN", "note": "Its record has doubts on 2 of 6 places.", "r²SCAN": 2.15, "PBEsol": 1.78, "RPBE": 2.18}]}]}